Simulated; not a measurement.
{"formula": "CsTaOCl4", "space_group": "C2", "property": "effective masses", "method": {"name": "r²SCAN+rVV10 without spin–orbit coupling or phonons, as the bare bands' conductivity masses, averaged over each edge's carriers at 300 K", "program": "The DFT code and BoltzTraP2 26.3.1", "known_error": "In our tests against HSE06 with spin–orbit coupling, r²SCAN's mean masses were 8% off for the electrons of 12 semiconductors and 13% off for the holes of nine, which were mostly too light."}, "notes": ["A carrier's mass is the harmonic mean over directions.", "The distance to the next band is the least at one k-point, among the states within 0.1 eV of the edge.", "Spin–orbit coupling on its heavy atoms can change the masses markedly.", "Coordinates of k are in the reciprocal axes of the conventional cell.", "The remaining notes are on the crystal's structure and ground state.", "The gap of a halide in r²SCAN+rVV10 is typically 25 to 35% too narrow, by our tests."], "caution": "The crystal's structure or ground state is in some doubt; see the notes after the results.", "structure": {"cell": {"a": 12.133, "b": 3.934, "c": 8.044, "beta": 111.26}, "sites": [["Cs", "2a", 0, 0, 0], ["Ta", "2b", 0, 0.4558, 0.5], ["O", "2b", 0, 0.9951, 0.5], ["Cl", "4c", 0.141, 0.5049, 0.3603], ["Cl", "4c", 0.1552, 0.5022, 0.7878]], "relaxed_in": "r²SCAN+rVV10", "starting_structure": "a calculated one from the Open Quantum Materials Database"}, "values": {"electron_mass_mₑ": 2.5, "electron_masses_by_direction_mₑ": {"at 8° from the normal to the ab plane": 1.3, "along b": 3.5, "at 8° from a": 8.5}, "electron_density_of_states_mass_mₑ": 2.7, "effective_density_of_conduction_states_at_300_K_per_cm3": 1.1e+20, "conduction_bottom_at": "zone-boundary point k = (1, 0, 0)", "distance_to_the_next_conduction_band_eV": 0.27, "hole_mass_mₑ": 2.3, "hole_masses_by_direction_mₑ": {"at 3° from a": 1.2, "at 3° from the normal to the ab plane": 3.6, "along b": 4.9}, "hole_density_of_states_mass_mₑ": 4.4, "effective_density_of_valence_states_at_300_K_per_cm3": 2.3e+20, "valence_top_at": "near k = (1, 0.35, 0)", "distance_to_the_next_valence_band_eV": 0.1}, "ground_state": {"method": "r²SCAN+rVV10", "program": "dft", "energy_above_hull_meV_per_atom": 25, "magnetic_order": "none"}, "notes_on_the_results": {"notes": ["The remaining notes are on the crystal's structure and ground state.", "The crystal's strongest bonds, judged by their lengths, formed layers before its relaxation, and now form a three-dimensional network."]}, "run_times": {"this_property": ["r²SCAN+rVV10 single point with band energies, 2 runs (7 atoms, 60 k-points): 10 s (bands at 1 k-point) and 23 s (bands at 86 k-points) on 4 vCPUs (Intel Xeon).", "r²SCAN+rVV10 single point with band energies, 4 runs (7 atoms, 60 k-points): from 10 s (bands at 264 k-points) to 17 s (bands at 320 k-points) on 16 vCPUs (Intel Xeon), summing to 54 s.", "BoltzTraP2, band interpolation and Boltzmann transport (7 atoms, 7 bands, 616 irreducible k-points): 9 s on 4 vCPUs (AMD EPYC).", "Together these used 17 vCPU-minutes."]}}